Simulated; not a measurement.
{"formula": "NbVCo2Si2", "space_group": "Pm", "property": "electric field gradients and quadrupole couplings", "method": {"name": "r²SCAN", "program": "dft", "known_error": "In our tests on 74 crystals, 83 quadrupole couplings of various elements lay typically 10% from the measured ones, and within 25% four times in five, though small ones can be far off."}, "notes": ["The gradients are for atoms at rest. Vzz is the tensor's principal value of largest size. A coupling is the size of eQVzz/h, for the isotope's tabulated quadrupole moment Q (Stone, IAEA, INDC(NDS)-0833, 2021). A site's number counts its element's sites in the structure's order.", "The remaining notes are on the crystal's structure and ground state.", "r²SCAN puts the magnetic metals Cr, Fe and Co too low in energy beside many of their compounds, so one that has been made can seem unstable, most of all where that element is among its competing phases.", "In an intermetallic compound, boride, carbide or silicide of a transition metal, the gap in r²SCAN can be too wide as well as too narrow."], "caution": "Some of these results are doubtful; see the notes after them.", "values": {"sites": {"Nb1": {"Vzz_1e21_V_per_m2": -1.01, "asymmetry": 0.37, "Vzz_axis": "at 56° to its shortest bond (to Co)", "isotope": "93Nb", "quadrupole_coupling_size_MHz": 7.82, "highest_NQR_line_MHz": 1.29}, "Nb2": {"Vzz_1e21_V_per_m2": -1.5, "asymmetry": 0.73, "Vzz_axis": "at 55° to its shortest bond (to Co)", "isotope": "93Nb", "quadrupole_coupling_size_MHz": 11.6, "highest_NQR_line_MHz": 1.85}, "Nb3": {"Vzz_1e21_V_per_m2": -0.61, "asymmetry": 0.46, "Vzz_axis": "at 90° to its shortest bond (to Co)", "isotope": "93Nb", "quadrupole_coupling_size_MHz": 4.75, "highest_NQR_line_MHz": 0.778}, "Nb4": {"Vzz_1e21_V_per_m2": -1.2, "asymmetry": 0.69, "Vzz_axis": "at 80° to its shortest bond (to Co)", "isotope": "93Nb", "quadrupole_coupling_size_MHz": 9.29, "highest_NQR_line_MHz": 1.49}, "V1": {"Vzz_1e21_V_per_m2": -0.44, "asymmetry": 0.24, "isotope": "51V", "quadrupole_coupling_size_MHz": 0.557, "highest_NQR_line_MHz": 0.119}, "V2": {"Vzz_1e21_V_per_m2": 0.55, "asymmetry": 0.42, "isotope": "51V", "quadrupole_coupling_size_MHz": 0.69, "highest_NQR_line_MHz": 0.145}, "V3": {"Vzz_1e21_V_per_m2": 0.81, "asymmetry": 0.12, "isotope": "51V", "quadrupole_coupling_size_MHz": 1.02, "highest_NQR_line_MHz": 0.218}, "V4": {"Vzz_1e21_V_per_m2": 0.22, "asymmetry": 0.73, "isotope": "51V", "quadrupole_coupling_size_MHz": 0.282, "highest_NQR_line_MHz": 0.057}, "Co1": {"Vzz_1e21_V_per_m2": 2.4, "asymmetry": 0.06, "isotope": "59Co", "quadrupole_coupling_size_MHz": 24.4, "highest_NQR_line_MHz": 5.23}, "Co2": {"Vzz_1e21_V_per_m2": -2.35, "asymmetry": 0.88, "isotope": "59Co", "quadrupole_coupling_size_MHz": 23.9, "highest_NQR_line_MHz": 4.7}, "Co3": {"Vzz_1e21_V_per_m2": -1.88, "asymmetry": 0.0, "isotope": "59Co", "quadrupole_coupling_size_MHz": 19.1, "highest_NQR_line_MHz": 4.09}, "Co4": {"Vzz_1e21_V_per_m2": -2.3, "asymmetry": 0.85, "isotope": "59Co", "quadrupole_coupling_size_MHz": 23.4, "highest_NQR_line_MHz": 4.63}, "Co5": {"Vzz_1e21_V_per_m2": -2.31, "asymmetry": 0.92, "isotope": "59Co", "quadrupole_coupling_size_MHz": 23.5, "highest_NQR_line_MHz": 4.57}, "Co6": {"Vzz_1e21_V_per_m2": 2.38, "asymmetry": 0.11, "isotope": "59Co", "quadrupole_coupling_size_MHz": 24.2, "highest_NQR_line_MHz": 5.18}, "Co7": {"Vzz_1e21_V_per_m2": 0.137, "asymmetry": 0.25, "isotope": "59Co", "quadrupole_coupling_size_MHz": 1.39, "highest_NQR_line_MHz": 0.297}, "Co8": {"Vzz_1e21_V_per_m2": 2.48, "asymmetry": 0.17, "isotope": "59Co", "quadrupole_coupling_size_MHz": 25.2, "highest_NQR_line_MHz": 5.39}, "Si1": {"Vzz_1e21_V_per_m2": -1.04, "asymmetry": 0.07}, "Si2": {"Vzz_1e21_V_per_m2": 1.08, "asymmetry": 0.63}, "Si3": {"Vzz_1e21_V_per_m2": -0.53, "asymmetry": 0.73}, "Si4": {"Vzz_1e21_V_per_m2": -0.8, "asymmetry": 0.0}, "Si5": {"Vzz_1e21_V_per_m2": -0.87, "asymmetry": 0.49}, "Si6": {"Vzz_1e21_V_per_m2": 0.93, "asymmetry": 0.39}, "Si7": {"Vzz_1e21_V_per_m2": 1.03, "asymmetry": 0.49}, "Si8": {"Vzz_1e21_V_per_m2": -0.75, "asymmetry": 0.56}}}, "structure": {"cell": {"a": 7.775, "b": 3.885, "c": 11.655, "beta": 109.44}, "sites": [["Nb", "1a", 0, 0, 0], ["Nb", "1a", 0.2495, 0, 0.4973], ["Nb", "1a", 0.5023, 0, 0.0011], ["Nb", "1b", 0.124, 0.5, 0.7471], ["V", "1a", 0.7495, 0, 0.4987], ["V", "1b", 0.3763, 0.5, 0.2513], ["V", "1b", 0.6264, 0.5, 0.7485], ["V", "1b", 0.8758, 0.5, 0.2504], ["Co", "1a", 0.0528, 0, 0.6186], ["Co", "1a", 0.3169, 0, 0.1307], ["Co", "1a", 0.5682, 0, 0.6245], ["Co", "1a", 0.8156, 0, 0.1315], ["Co", "1b", 0.1857, 0.5, 0.3686], ["Co", "1b", 0.4434, 0.5, 0.8713], ["Co", "1b", 0.6866, 0.5, 0.3747], ["Co", "1b", 0.9301, 0.5, 0.8716], ["Si", "1a", 0.1255, 0, 0.2493], ["Si", "1a", 0.3822, 0, 0.7476], ["Si", "1a", 0.6277, 0, 0.2549], ["Si", "1a", 0.868, 0, 0.7458], ["Si", "1b", 0.2527, 0.5, 0.0034], ["Si", "1b", 0.5067, 0.5, 0.4992], ["Si", "1b", 0.7517, 0.5, 0.0021], ["Si", "1b", 0.991, 0.5, 0.4936]], "relaxed_in": "r²SCAN", "starting_structure": "a calculated one from the Open Quantum Materials Database"}, "ground_state": {"method": "r²SCAN", "program": "dft", "energy_above_hull_meV_per_atom": 56, "magnetic_order": "none"}, "notes_on_the_results": {"notes": ["By Löwdin's projections, Nb1's d orbitals hold 4.33 electrons, and dxy + dx²−y² − (dxz + dyz)/2 − dz² is −0.02, with z along the axis of Vzz; Nb2's d orbitals hold 4.32 electrons, and dxy + dx²−y² − (dxz + dyz)/2 − dz² is −0.02, with z along the axis of Vzz; Nb4's d orbitals hold 4.31 electrons, and dxy + dx²−y² − (dxz + dyz)/2 − dz² is 0.00, with z along the axis of Vzz. These counts move charge from anions to cations, so they compare only between sites with like neighbours, and to about 0.03 electron. A positive imbalance makes Vzz more positive, but uneven p orbitals, which aren't counted, often outweigh it.", "Where the asymmetry is near 1, Vzz's sign and axis say little."]}, "run_times": {"this_property": ["r²SCAN single point with electric field gradients (24 atoms, 120 k-points): 24 s on 16 vCPUs (AMD EPYC).", "r²SCAN single point (24 atoms, 120 k-points): 40 s on 16 vCPUs (AMD EPYC).", "Together these used 17 vCPU-minutes."]}}